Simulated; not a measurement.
{"formula": "Y2NCl3", "space_group": "C2/m", "property": "orbital make-up of the electronic states", "method": {"name": "r²SCAN, with Löwdin's projections of the states", "program": "our DFT code", "known_error": "In our tests on 61 crystals, our DFT code and VASP agreed within 0.05 eV on a centre and 1 point on a share nine times in ten, but another choice of orbitals often changes a share by 10 to 60% of itself, and typically moves a centre by 0.1 eV, or by 0.3 for an early metal's d and 0.7 for a metal's p."}, "notes": ["Our DFT code projects the states on free atoms' orbitals, made orthogonal by Löwdin's method, and our own script averages over energy, so counts and shares are approximate.", "A shell's centre is the mean energy of the middle 80% of its filled states, over all its element's atoms, and its marks are the means around their 10% and 90% points. Its count includes its share of the bonds, so a formally empty shell has one too.", "What a shell has below the lowest energy that is counted, as in the 2s bands of N, O and F, is left out, so its count can be short.", "Energies are from the valence-band top, and states are counted down to −12 eV. A shell may have gaps between its marks, so its centre is a mean and needn't be a level. Weight in a distant band can pull a mark far out, and the centre too.", "The shares of the highest filled and the lowest empty state are means over any states that are degenerate with them. Those within 0.3 eV can differ, since a flatter band nearby can outweigh that state.", "The rest of the states lies in shells that aren't named, such as most elements' outer s, or in no orbital, as between the atoms. Most metals' empty p shells aren't projected on, so their neighbours' counts and shares take in part of that weight.", "The d shell of Y is wide enough to take in part of the neighbours' states, so its weight in the filled states can be too high.", "The remaining notes are on the crystal's structure and ground state.", "The gap of a halide in r²SCAN is typically 25 to 35% too narrow, by our tests."], "caution": "The crystal's structure or ground state is in some doubt; see the notes after the results.", "structure": {"cell": {"a": 15.833, "b": 3.828, "c": 10.555, "beta": 120.33}, "sites": [["Y", "4i", 0.0872, 0, 0.454], ["Y", "4i", 0.3634, 0, 0.2075], ["N", "4i", 0.0761, 0, 0.6567], ["Cl", "4i", 0.1637, 0, 0.0131], ["Cl", "4i", 0.2743, 0, 0.3852], ["Cl", "4i", 0.4497, 0, 0.7532]], "relaxed_in": "r²SCAN", "starting_structure": "a measured one from the Crystallography Open Database"}, "values": {"filled_shells": {"Y 4d": {"electrons_per_atom": 1.5, "centre_eV": -2.69, "lower_mark_eV": -7.7, "upper_mark_eV": -0.7}, "N 2p": {"electrons_per_atom": 4.2, "centre_eV": -1.01, "lower_mark_eV": -2.4, "upper_mark_eV": -0.4}, "Cl 3p": {"electrons_per_atom": 5.4, "centre_eV": -3.36, "lower_mark_eV": -4.4, "upper_mark_eV": -2.2}}, "shares_within_0.3_eV_of_the_valence_band_top_percent": {"N 2p": 78, "Y 4d": 13, "Cl 3p": 6, "the rest": 4}, "shares_within_0.3_eV_of_the_conduction_band_bottom_percent": {"Y 4d": 71, "Cl 3p": 14, "N 2p": 3, "the rest": 13}, "shares_of_the_highest_filled_state_percent": {"N 2p": 82, "Y 4d": 10, "Cl 3p": 5, "the rest": 4}, "shares_of_the_lowest_empty_state_percent": {"Y 4d": 70, "Cl 3p": 14, "N 2p": 1, "the rest": 14}}, "ground_state": {"method": "r²SCAN", "program": "our DFT code", "energy_above_hull_meV_per_atom": 0, "magnetic_order": "none"}, "notes_on_the_results": {"notes": ["The remaining notes are on the crystal's structure and ground state.", "Its volume ends 5% larger than in the measured structure from which it began, which is beyond the usual error."]}, "run_times": {"this_property": ["Our DFT code, r²SCAN single point with density of states (12 atoms, 7×7×7 k-mesh, 16×16×16 k-mesh for the density of states): 87 s on 16 vCPUs (AMD EPYC)."]}}